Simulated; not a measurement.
{"formula": "Y3AuGa12", "space_group": "P4/mmm", "property": "optical response and colour of a metal", "method": {"name": "r²SCAN", "program": "dft", "known_error": "In our tests on 21 metals, its reflectance near 633 nm missed the measured one by 4 percentage points in the median, but by 19 to 28 in copper, TiN and AuAl₂, and in an earlier test by 38 in VN."}, "notes": ["The spectrum is that of independent particles, without local fields or spin–orbit coupling. The free electrons' damping isn't calculated, but taken as 0.1 eV. The transitions between bands are smeared by 0.1 eV, and their lifetimes, which would smooth peaks and dips, are left out.", "A reflectance is a flat surface's at normal incidence, and the colour is that of its mirror reflection in daylight. They and ε are means over polarisations. The film is free-standing and has that mean ε, and the sunlight is AM1.5G. The sphere is far smaller than the wavelength, and a value for a range is a mean over photon energy.", "The lowest plasmon is taken as the first energy at which ε₁ rises through zero with an ε₂ under 2, or under 5 if that zero is sharp. The strongest peak of energy loss can lie far higher. Over 8 eV ε₁ often grazes zero, so the plasmon can be many eV wide, and another zero could have counted. Its energy hasn't been tested against measurement."], "values": {"unscreened_plasma_energy_of_free_electrons_eV": 4.93, "least_unscreened_plasma_energy_over_polarisations_eV": 3.45, "polarisation_of_plasmon_and_onset": "across c", "lowest_plasmon_eV": 14.02, "interband_onset_eV": null, "reflectance_percent": {"450 nm": 71, "550 nm": 73, "633 nm": 70, "650 nm": 70}, "permittivity_at_633_nm": {"ε1": -14, "ε2": 35}, "interband_ε2": {"0.5 eV": 80, "0.75 eV": 62, "1 eV": 58, "1.25 eV": 61, "1.5 eV": 48, "2 eV": 34, "3 eV": 15, "5 eV": 5.5}, "plasmonic_quality_−ε1/ε2_at_633_nm": 0.42, "colour_CIELAB": {"L*": 88, "a*": -2, "b*": 0, "C*": 2}, "sunlight_absorbed_by_an_opaque_piece_percent": 28, "daylight_through_a_10_nm_film_percent": 11, "width_of_hyperbolic_range_eV": 0.0, "absorption_of_a_small_sphere_in_water_um2_per_um3": {"400 to 700 nm": 8.8, "700 to 1350 nm": 2.7}, "mean_interband_ε2_from_800_to_2500_nm": 61}, "structure": {"cell": {"a": 4.181, "c": 17.258}, "sites": [["Y", "1a", 0, 0, 0], ["Y", "2g", 0, 0, 0.2579], ["Au", "1b", 0, 0, 0.5], ["Ga", "1c", 0.5, 0.5, 0], ["Ga", "1d", 0.5, 0.5, 0.5], ["Ga", "2h", 0.5, 0.5, 0.234], ["Ga", "4i", 0, 0.5, 0.1273], ["Ga", "4i", 0, 0.5, 0.3889]], "relaxed_in": "r²SCAN", "starting_structure": "a calculated one from the Alexandria database"}, "ground_state": {"method": "r²SCAN", "program": "dft", "energy_above_hull_meV_per_atom": 116, "magnetic_order": "none"}, "notes_on_the_results": {"notes": ["The free electrons' plasma energy is 4.93 eV (5.5 across c and 3.5 along c). The plasmon is given for light polarised across c, where the crystal conducts best. With the transitions between bands, the lowest plasmon lies at 14.02 eV, where that polarisation's ε₁ rises through zero and ε₂, with the free electrons' part, is 0.22.", "For light polarised across c, the ε₂ of the transitions between bands is already over 1 at 0.3 eV, the lowest energy that is looked at, so no onset is given. A clear window, in which it stays under 1 just above the plasmon, is looked for only where the plasmon lies under 5 eV.", "At 633 nm, depending on the polarisation, it reflects 68% across c and 73% along c, a contrast of 6 points by the unrounded values.", "The absorption of a small sphere of it in water has no strong, clear peak between 0.5 and 5 eV, but rises to 82 μm² per μm³ by 5 eV. The sphere's plasmon needs ε₁ near −3.5 and a small ε₂.", "From 0.60 eV to 1.19 eV, ε₁ is negative for one polarisation and positive for another. But to count as hyperbolic it has to be larger in size than ε₂ in both, and no such range is 0.05 eV wide. Within that stretch it comes nearest at 0.80 eV, where ε is −34 + 60i across c and 15 + 81i along c."]}, "run_times": {"this_property": ["r²SCAN single point with independent-particle optics (16 atoms, 256 k-points, 128-point k-mesh for the optics, 209 bands, k·p interpolation between the k-points): 3.6 min on 4 vCPUs (Intel Xeon)."]}}